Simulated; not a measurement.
{"formula": "YPdSn", "space_group": "Pnma", "property": "relaxed structure and formation energy", "method": {"name": "r²SCAN", "program": "dft", "known_error": "On alloys and other crystals with few anions or none in our tests, it missed measured formation enthalpies by 0.05 eV per atom and volumes by 1.5% on average. Its competing phases and elements may have used one too. Put on one zero, their energies agreed within 0.13 meV per atom in nine of ten, but about one magnetic run in fifty ended in another state."}, "notes": ["A learned potential took the relaxation's first steps, and DFT finished it. No distortion of lower symmetry was looked for, except any that an order of spins or orbitals brings, so the crystal may be unstable against one.", "The values with spin–orbit coupling rest on a further run, with no atom moved. All the others leave it out.", "The hull is built from a list of measured and predicted phases of these elements, in the same method. Most of those were relaxed by a learned potential and then loosely by DFT, which in a few left the potential's cell as it was.", "In our tests the cohesive energies of 22 transition metals missed by 0.4 eV per atom on average, and a compound carries its elements' errors in proportion.", "The states at the Fermi level are averaged over about 0.1 eV.", "r²SCAN puts grey tin, the reference for Sn, about 0.1 eV per atom too far below white tin, the metal (against the real difference in Mehl et al., arXiv:2010.07168). So a metal's formation energy can be about 0.1 eV too high for each Sn atom, as our fit to measured intermetallics also finds, with a wide scatter. That changes its energy above the hull only where elemental Sn is a competing phase."], "structure": {"cell": {"a": 7.228, "b": 4.617, "c": 7.933}, "sites": [["Y", "4c", 0.0087, 0.25, 0.2071], ["Pd", "4c", 0.2985, 0.25, 0.9167], ["Sn", "4c", 0.1959, 0.25, 0.5883]], "relaxed_in": "r²SCAN", "before_relaxation": {"source": "a calculated one from the Materials Project", "space_group": "Pnma", "cell": {"a": 7.223, "b": 4.616, "c": 7.953}, "sites": [["Y", "4c", 0.008, 0.25, 0.2064], ["Pd", "4c", 0.2962, 0.25, 0.9164], ["Sn", "4c", 0.1949, 0.25, 0.5878]]}}, "values": {"formation_energy_eV_per_atom": -0.989, "energy_above_hull_meV_per_atom": 0, "cohesive_energy_eV_per_atom": 4.82, "band_gap_eV": 0.0, "states_at_fermi_level_per_eV_per_atom": 0.43, "unenhanced_sommerfeld_coefficient_mJ_per_K2_per_mol_of_atoms": 1.02, "density_g_per_cm3": 7.88, "volume_Å3_per_atom": 22.06, "magnetic_order": "none", "formation_energy_with_spin_orbit_eV_per_atom": -0.988, "band_gap_with_spin_orbit_eV": 0.0, "states_at_fermi_level_with_spin_orbit_per_eV_per_atom": 0.43, "dimensions_of_bonding": 3, "is_polar": false, "nearest_neighbours_Å": {"Pd–Sn": 2.68, "Y–Pd": 3.11}, "neighbours": {"Y": "6 Pd (1 at 3.11, 2 at 3.17 and 3 at 3.35 Å), 6 Sn at 3.19 to 3.31 Å and 2 Y at 3.68 Å", "Pd": "4 Sn (2 at 2.68, 1 at 2.71 and 1 at 2.87 Å) and 6 Y (1 at 3.11, 2 at 3.17 and 3 at 3.35 Å)", "Sn": "4 Pd (2 at 2.68, 1 at 2.71 and 1 at 2.87 Å) and 6 Y at 3.19 to 3.31 Å"}, "shortest_distances_of_other_pairs_Å": {"Sn–Sn": 3.91, "Pd–Pd": 3.95}, "lowest_mixture_of_other_formulas": [{"formula": "Y3Pd2Sn3", "space_group": "Cmcm", "share_of_atoms": 0.667, "formation_energy_eV_per_atom": -0.948, "structure_is_by_analogy": true}, {"formula": "YPd2Sn", "space_group": "P6_3/mmc", "share_of_atoms": 0.333, "formation_energy_eV_per_atom": -0.913, "structure_is_by_analogy": true}], "energy_above_that_mixture_meV_per_atom": -53}, "notes_on_the_results": {"notes": ["The formation energy is relative to hcp Y (ferromagnetic in r²SCAN, unlike the real metal; the moments lower it by about 40 meV per atom), fcc Pd (ferromagnetic in r²SCAN, unlike the real metal; the moments lower it by about 10 meV per atom) and grey Sn.", "The YPd₂Sn in the mixture lies 28 meV per atom below a measured form, which is in space group Fm-3m (COD 1523938).", "Another structure of this formula, one built by analogy with a form of YPdGe, in space group Imm2, lies 4 meV per atom above the crystal, which counts as a tie, and has nearly the same volume.", "The relaxed crystal is itself among the listed phases, one from the Materials Project, and the Materials Project or the COD lists a sample in its space group.", "No lower state came from starting with parallel or opposed spins."]}, "run_times": {"relaxation_and_ground_state": ["r²SCAN single point, 8 runs (12 atoms): from 13 s (128 k-points, light settings) to 38 s (128 k-points, spin-polarised, light settings) on 4 vCPUs (AMD EPYC), summing to 3.5 min.", "r²SCAN single point, 3 runs (spin-polarised, light settings): from 10 s (12 atoms, 128 k-points) to 22 s (24 atoms, 64 k-points) on 16 vCPUs (AMD EPYC), summing to 49 s.", "r²SCAN relaxation (12 atoms, 144 k-points, 5 steps): 11 s on 16 vCPUs (AMD EPYC).", "r²SCAN single point with band energies (12 atoms, 168 k-points, bands at 174 k-points): 10 s on 16 vCPUs (AMD EPYC).", "r²SCAN single point with density of states (12 atoms, 64 k-points, 512-point k-mesh for the density of states): 9 s on 16 vCPUs (AMD EPYC).", "r²SCAN+SOC single point with density of states (12 atoms, 64 k-points, 512-point k-mesh for the density of states): 30 s on 16 vCPUs (AMD EPYC).", "Together these used 43 vCPU-minutes."]}}